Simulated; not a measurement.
{"formula": "Li2NiCl5", "space_group": "Cmcm", "property": "orbital make-up of the electronic states", "method": {"name": "r²SCAN+U+rVV10 (U = 2.4 eV on Ni), with Löwdin's projections of the states", "program": "our DFT code", "known_error": "In our tests on eleven compounds of Cr to Ni, VASP's U, which acts on other orbitals than our DFT code's, gave the d states 1 to 9 points more of the valence edge, in one made the lowest empty state another band's, and moved the d states' centre up by up to 0.4 eV and the anion's p down by up to 0.6 in the five where those were compared, while another choice of orbitals often changes a share by 10 to 60% of itself."}, "notes": ["Our DFT code projects the states on free atoms' orbitals, made orthogonal by Löwdin's method, and our own script averages over energy, so counts and shares are approximate.", "A shell's centre is the mean energy of the middle 80% of its filled states, over all its element's atoms, and its marks are the means around their 10% and 90% points. Its count includes its share of the bonds, so a formally empty shell has one too.", "Energies are from the valence-band top, and states are counted down to −12 eV, or −17 for Cl 3p. A shell may have gaps between its marks, so its centre is a mean and needn't be a level. Weight in a distant band can pull a mark far out, and the centre too.", "The U lowers the filled states of the shell that it acts on and raises the empty ones, so these figures depend on its size.", "The shares of the highest filled and the lowest empty state are means over any states that are degenerate with them. Those within 0.3 eV can differ, since a flatter band nearby can outweigh that state.", "The rest of the states lies in shells that aren't named, such as most elements' outer s, or in no orbital, as between the atoms. Most metals' empty p shells aren't projected on, so their neighbours' counts and shares take in part of that weight.", "The remaining notes are on the crystal's structure and ground state.", "In our tests on five chlorides and bromides, the gap in r²SCAN with a U was up to 1.5 eV too narrow.", "r²SCAN+U+rVV10 can choose the wrong magnetic order, or give one to a crystal that really has none."], "caution": "The crystal's structure or ground state is in some doubt; see the notes after the results.", "structure": {"cell": {"a": 5.01, "b": 11.721, "c": 11.139}, "sites": [["Li", "8f", 0, 0.1688, 0.0718], ["Ni", "4c", 0, 0.8041, 0.25], ["Cl", "4c", 0, 0.289, 0.25], ["Cl", "8f", 0, 0.0589, 0.6136], ["Cl", "8f", 0, 0.3271, 0.5998]], "relaxed_in": "r²SCAN+U+rVV10 (U = 2.4 eV on Ni)", "starting_structure": "a calculated one from the Alexandria database"}, "values": {"filled_shells": {"Ni 3d": {"electrons_per_atom": 8.3, "centre_eV": -3.18, "lower_mark_eV": -4.6, "upper_mark_eV": -1.2}, "Cl 3p": {"electrons_per_atom": 5.5, "centre_eV": -1.68, "lower_mark_eV": -3.9, "upper_mark_eV": -0.3}}, "shares_within_0.3_eV_of_the_valence_band_top_percent": {"Cl 3p": 95, "Ni 3d": 4, "the rest": 1}, "shares_within_0.3_eV_of_the_conduction_band_bottom_percent": {"Cl 3p": 73, "Ni 3d": 25, "the rest": 2}, "shares_of_the_highest_filled_state_percent": {"Cl 3p": 90, "Ni 3d": 8, "the rest": 1}, "shares_of_the_lowest_empty_state_percent": {"Cl 3p": 72, "Ni 3d": 25, "the rest": 3}}, "ground_state": {"method": "r²SCAN+U+rVV10", "program": "our DFT code", "energy_above_hull_meV_per_atom": 124, "magnetic_order": "antiferromagnetic"}, "notes_on_the_results": {"notes": ["The remaining notes are on the crystal's structure and ground state.", "The electrons with a U may settle in several states, and this is the lowest that a search found in this cell."]}, "run_times": {"this_property": ["Our DFT code, r²SCAN+U+rVV10 single point with density of states (32 atoms, 60 k-points, 270-point k-mesh for the density of states, spin-polarised): 2.2 min on 16 vCPUs (Intel Xeon)."]}}